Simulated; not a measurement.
{"formula": "Sr2Au3Al", "space_group": "Fmmm", "property": "plasma frequency and Fermi velocity", "method": {"name": "r²SCAN", "program": "The DFT code and BoltzTraP2 26.3.1", "known_error": "In our tests on 28 metals, its plasma frequencies missed the measured ones by 13% in the median and were mostly too high, most of all in the magnets Fe and FeSn, at 1.7 and 2.6 times the measured."}, "notes": ["BoltzTraP2 interpolated the bands from 2116 irreducible k-points. The sums over the Fermi surface are at 300 K, without spin–orbit coupling. The plasma frequency is Drude's, unscreened. All electrons are taken to have one mean free path λ, which isn't calculated. Correlations that make electrons heavier are left out."], "structure": {"cell": {"a": 8.369, "b": 9.262, "c": 15.921}, "sites": [["Sr", "8f", 0.25, 0.25, 0.25], ["Sr", "8g", 0.2392, 0, 0], ["Au", "8i", 0, 0, 0.1756], ["Au", "16m", 0, 0.2343, 0.4122], ["Al", "8i", 0, 0, 0.3334]], "relaxed_in": "r²SCAN", "starting_structure": "a calculated one from the Alexandria database"}, "values": {"plasma_frequency_eV": 4.26, "rms_fermi_velocity_1e5_m_per_s": 5.62, "resistivity_times_mean_free_path_1e-16_ohm_m2": 17.7, "lowest_plasma_frequency_eV": 2.92, "highest_plasma_frequency_eV": 4.88, "resistivity_times_mean_free_path_along_best_axis_1e-16_ohm_m2": 14.1, "resistivity_times_mean_free_path_along_worst_axis_1e-16_ohm_m2": 31.7}, "ground_state": {"method": "r²SCAN", "program": "dft", "energy_above_hull_meV_per_atom": 62, "magnetic_order": "none"}, "notes_on_the_results": {"notes": ["The plasma frequency is 4.88 eV along c, 4.69 along b and 2.92 along a, with a root mean square of 4.26. On their own k-mesh, these sums have 0.56 states per eV and atom at the Fermi level.", "The resistivity times λ is 14.1 × 10⁻¹⁶ Ω m² along c, 14.8 along b and 31.7 along a, with a harmonic mean of 17.7.", "The remaining notes are on the crystal's structure and ground state.", "Another structure of this formula, one from Alexandria in space group Pmm2, lies 16 meV per atom below the crystal."]}, "run_times": {"this_property": ["r²SCAN single point with band energies, 11 runs (12 atoms, 189 k-points): from 17 s (bands at 129 k-points) to 72 s (bands at 320 k-points) on 16 vCPUs (Intel Xeon), summing to 8.1 min.", "BoltzTraP2, band interpolation and Boltzmann transport, 5 runs (12 atoms): from 4 s (6 bands, 54 irreducible k-points) to 34 s (7 bands, 2,116 irreducible k-points) on 4 vCPUs (AMD EPYC), summing to 65 s.", "Together these used 2.2 vCPU-hours."]}}